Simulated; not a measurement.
{"material": "amorphous SiO₂/largely crystalline HfO₂ with an oxide layer of 50% Al and 50% Hg", "family": "dipole layers between amorphous silica and largely crystalline hafnia", "design": {"dopant": "Hg", "codopant": "Al", "share": 50}, "added_cations_1e14_per_cm2": {"Al": 3.63, "Hg": 3.63}, "method": "Learned potentials made this structure. NEP89 quenched the two films, and PET-MAD relaxed them, and then, with every mass set to 25 u, melted the middle of the stack at 5000 K, held it at 3200 K for 4.5 ps, cooled it to 1400 K in 9 ps and then to 100 K, and relaxed it. r²SCAN at 500 eV (PAW, Γ point, dipole correction) then relaxed it for up to 12 steps, towards 0.12 eV/Å. Atoms tagged 0 stayed where the potentials put them, and those tagged 2 moved as one body. The undoped stacks' and crystalline oxides' values were calculated beforehand in the DFT code, with the same PAW files. A threshold shift is the vacuum step of a blank, which is the same stack with a layer of HfO₂, less this stack's.", "check_against_measurements": "This method missed its check: for six elements, differences between mean shifts were 0.32 V off, where 0.25 was allowed and predicting no change gives 0.44. That supports a large change's direction, and not its size. The other quantities are unchecked. Measured with Al alone, in other stacks: +40 mV for each 10¹⁴/cm² (Suarez-Segovia et al., IEEE Electron Device Letters), and +0.12 V for 0.56 nm of its oxide (Zheng et al., IEEE Transactions on Electron Devices, 2022). No measured shift was compared for Hg.", "limits": "There is no silicon channel, gate metal or fixed charge, and the layer was put at the interface by hand. The potentials have no explicit long-range electrostatics. PET-MAD's energies favour large dipoles more than r²SCAN's do, so it probably exaggerates differences between layers. The slab's free faces can set its gap. The melt's height is fixed by an assumed volume for each oxide, which the added thickness mostly repeats.", "note": "This is one small glass. Its step scatters from glass to glass by 0.6 to 1.2 V, depending on the layer, so only the mean of many is a prediction. A state's shares are as the DFT code divides it among the atoms, and another division would give other shares.", "zero_of_the_shifts": "The blank only adds HfO₂ to HfO₂, which should shift nothing, yet its vacuum step lies 0.26 ± 0.05 V from that of the stack with no layer, for an unknown cause. So the zero of these shifts is unsure by about that much, and those from the blank were mostly more negative than the measured ones.", "threshold_shift_of_all_cells_V": {"mean": -0.323, "standard_error": 0.075, "cells": 103, "mean_from_the_stack_with_no_layer": -0.052}, "r2SCAN": {"vacuum_step_hafnia_less_silica_eV": -0.529, "slab_gap_eV": 2.394, "highest_filled_state_shares": {"O": 0.95, "Si": 0.0, "Hf": 0.05, "Hg": 0.0, "Al": 0.0}, "lowest_empty_state_shares": {"O": 0.49, "Si": 0.06, "Hf": 0.0, "Hg": 0.45, "Al": 0.0}, "threshold_shift_V": -1.366, "largest_force_left_eV_per_angstrom": 0.087, "dopants": {"Al": {"effective_coordination_number": 3.71, "oxygen_bond_angstrom": 1.767, "share_of_its_oxygens_on_Si": 0.71, "share_of_its_oxygens_on_Hf": 0.36}, "Hg": {"effective_coordination_number": 2.32, "oxygen_bond_angstrom": 2.074, "share_of_its_oxygens_on_Si": 0.9, "share_of_its_oxygens_on_Hf": 0.1}}, "Si_O_Si_bridges": 39, "oxygens_on_one_Si": 18, "O_O_bonds": 0}, "structure_from_the_learned_potentials": {"cell_angstrom": [10.5, 10.5, 29.0], "elements": "O O O O Si Si O Si Si Si Si O O Si O O O O Si O O O Si O O O Si Si O Si Si Si Si O O O O Si O O O Si O Si O O O O Si O O O O O O Si Si O Si O O O O O Si O O O O Si O O Hf O O O O O O O O O O O O O O Hf O Hf O Hf O O Hf O O O O O Hf Hf O Hf O O O O O Hf O Hf Hf Hf O Hf O Hf O Hf O O O O O O Hf Hf Hf O Hf O O O Hf Hf Hf O O O O Hf Hf O Hg Al O O O Al Hg Hg O O Al Hg O O O Al O O", "tags": "111001101011111101001001001001000101011101111011100000110100111010100101112111121122211222112212121121212222222112221212121211122212112121121112111111111111111111", "positions_angstrom": [[1.764, 3.038, 10.548], [10.271, 7.369, 12.246], [0.545, 5.387, 13.819], [1.158, 9.436, 7.362], [10.282, 9.322, 8.168], [6.135, 4.79, 12.488], [2.068, 8.783, 11.27], [3.871, 9.848, 6.676], [0.074, 3.739, 13.867], [7.702, 5.45, 6.628], [3.565, 0.312, 9.535], [4.237, 7.28, 11.044], [1.305, 5.499, 11.179], [7.386, 6.437, 14.858], [4.06, 9.067, 13.092], [9.541, 3.651, 12.581], [6.388, 6.367, 6.429], [0.066, 10.417, 12.041], [8.786, 3.986, 9.021], [4.925, 8.612, 6.506], [10.288, 4.451, 9.326], [4.45, 1.598, 8.998], [5.206, 7.167, 7.19], [8.51, 1.417, 11.532], [5.641, 7.363, 8.754], [8.546, 9.056, 5.588], [4.2, 10.415, 14.04], [4.771, 2.083, 7.485], [7.656, 3.997, 5.894], [1.278, 4.437, 9.952], [1.164, 9.407, 5.75], [3.706, 4.853, 8.085], [9.131, 0.048, 5.992], [4.713, 5.038, 9.388], [3.899, 6.18, 7.149], [8.055, 3.673, 10.37], [9.299, 10.493, 7.621], [8.311, 2.972, 11.792], [10.334, 8.39, 14.899], [4.61, 4.608, 12.827], [9.624, 7.906, 7.708], [8.929, 10.472, 12.171], [6.388, 6.052, 16.038], [9.989, 9.637, 15.833], [4.401, 10.172, 10.735], [0.422, 7.996, 5.342], [2.054, 0.529, 10.115], [6.409, 5.888, 11.138], [5.213, 6.436, 10.067], [3.931, 3.467, 7.253], [6.352, 2.299, 7.352], [4.395, 0.877, 6.442], [0.125, 0.099, 5.285], [2.744, 9.601, 5.492], [8.794, 9.606, 19.749], [1.062, 9.944, 10.83], [9.46, 7.758, 6.072], [8.211, 9.343, 11.19], [7.792, 2.586, 6.699], [8.871, 6.288, 5.852], [6.837, 3.305, 12.399], [8.309, 9.678, 16.204], [7.104, 5.488, 13.545], [8.246, 1.367, 5.709], [3.253, 8.088, 12.104], [8.867, 2.793, 7.91], [1.318, 2.708, 13.719], [2.251, 5.004, 8.783], [7.91, 5.144, 8.234], [0.989, 6.35, 12.491], [3.472, 9.816, 8.264], [0.033, 9.37, 9.728], [2.098, 2.337, 18.356], [8.48, 7.557, 18.046], [1.539, 9.522, 23.712], [4.631, 1.33, 13.269], [5.919, 9.453, 19.867], [5.768, 4.149, 17.856], [5.705, 5.995, 19.567], [6.782, 6.024, 23.715], [1.107, 6.3, 16.531], [8.864, 6.13, 15.362], [1.854, 7.772, 21.896], [9.597, 9.527, 23.663], [9.593, 6.031, 23.67], [8.384, 2.508, 20.039], [1.158, 0.538, 19.201], [5.634, 0.774, 23.284], [4.384, 4.281, 21.702], [8.226, 6.028, 22.193], [6.381, 0.675, 18.076], [4.64, 7.786, 19.547], [4.384, 0.774, 21.697], [7.109, 4.276, 21.9], [6.943, 5.973, 17.923], [7.108, 0.776, 21.899], [3.24, 6.095, 20.051], [4.34, 6.034, 23.66], [8.424, 6.024, 20.145], [2.886, 4.297, 18.202], [5.638, 4.276, 23.287], [4.799, 0.706, 19.592], [7.108, 7.776, 21.902], [4.502, 4.26, 19.517], [1.857, 0.774, 21.895], [9.636, 0.776, 21.709], [9.596, 2.526, 23.664], [6.782, 9.526, 23.715], [1.854, 4.278, 21.89], [2.972, 9.524, 22.179], [4.341, 9.527, 23.652], [9.803, 1.018, 19.517], [2.146, 9.54, 18.229], [0.391, 0.774, 23.29], [9.635, 4.278, 21.71], [5.633, 7.775, 23.288], [2.762, 0.216, 14.726], [0.392, 4.275, 23.291], [5.981, 7.909, 17.912], [0.389, 7.773, 23.294], [3.325, 9.494, 20.036], [1.538, 6.021, 23.714], [1.072, 8.066, 19.128], [1.538, 2.528, 23.706], [0.4, 2.877, 19.343], [3.287, 2.488, 20.081], [7.092, 2.622, 18.147], [2.974, 6.026, 22.182], [8.224, 9.526, 22.191], [4.341, 2.526, 23.651], [9.524, 4.307, 19.617], [6.782, 2.525, 23.711], [7.429, 2.37, 16.026], [3.479, 0.707, 18.049], [8.226, 2.525, 22.19], [9.729, 7.568, 19.58], [2.973, 2.527, 22.177], [3.321, 7.817, 17.949], [9.071, 1.525, 17.722], [9.636, 7.773, 21.709], [0.325, 5.756, 19.274], [2.006, 6.225, 18.243], [7.271, 9.344, 18.233], [4.383, 7.774, 21.699], [6.31, 9.847, 10.883], [10.479, 6.68, 15.304], [5.736, 2.528, 19.725], [2.389, 7.01, 12.985], [9.817, 3.411, 15.218], [7.204, 9.522, 14.735], [8.341, 6.946, 11.776], [6.015, 2.106, 14.604], [5.54, 10.083, 14.954], [10.252, 0.687, 15.201], [9.194, 1.999, 16.004], [3.234, 3.321, 11.959], [0.482, 9.613, 17.088], [1.591, 2.159, 16.514], [8.322, 4.362, 18.036], [1.502, 1.414, 14.966], [8.191, 10.429, 13.593], [7.192, 7.893, 14.192]]}, "structure_after_r2SCAN": {"cell_angstrom": [10.5, 10.5, 29.0], "elements": "O O O O Si Si O Si Si Si Si O O Si O O O O Si O O O Si O O O Si Si O Si Si Si Si O O O O Si O O O Si O Si O O O O Si O O O O O O Si Si O Si O O O O O Si O O O O Si O O Hf O O O O O O O O O O O O O O Hf O Hf O Hf O O Hf O O O O O Hf Hf O Hf O O O O O Hf O Hf Hf Hf O Hf O Hf O Hf O O O O O O Hf Hf Hf O Hf O O O Hf Hf Hf O O O O Hf Hf O Hg Al O O O Al Hg Hg O O Al Hg O O O Al O O", "tags": "111001101011111101001001001001000101011101111011100000110100111010100101112111121122211222112212121121212222222112221212121211122212112121121112111111111111111111", "positions_angstrom": [[1.734, 3.014, 10.522], [10.281, 7.303, 12.297], [0.62, 5.296, 13.815], [1.158, 9.436, 7.362], [10.282, 9.322, 8.168], [6.126, 4.74, 12.504], [2.073, 8.75, 11.266], [3.871, 9.848, 6.676], [0.114, 3.667, 13.865], [7.702, 5.45, 6.628], [3.584, 0.303, 9.542], [4.226, 7.249, 11.029], [1.312, 5.477, 11.172], [7.461, 6.406, 14.876], [4.081, 9.016, 13.081], [9.567, 3.594, 12.581], [6.388, 6.367, 6.429], [0.082, 10.397, 12.046], [8.786, 3.986, 9.021], [4.925, 8.612, 6.506], [10.285, 4.463, 9.31], [4.45, 1.598, 8.998], [5.206, 7.167, 7.19], [8.515, 1.382, 11.505], [5.641, 7.363, 8.754], [8.546, 9.056, 5.588], [4.252, 10.33, 14.08], [4.771, 2.083, 7.485], [7.656, 3.997, 5.894], [1.27, 4.431, 9.941], [1.164, 9.407, 5.75], [3.706, 4.853, 8.085], [9.131, 0.048, 5.992], [4.73, 5.027, 9.37], [3.899, 6.18, 7.149], [8.072, 3.649, 10.371], [9.299, 10.493, 7.621], [8.325, 2.938, 11.792], [10.399, 8.36, 14.932], [4.594, 4.53, 12.793], [9.624, 7.906, 7.708], [8.946, 10.457, 12.18], [6.515, 6.147, 16.118], [10.065, 9.61, 15.868], [4.426, 10.158, 10.733], [0.422, 7.996, 5.342], [2.081, 0.512, 10.139], [6.401, 5.866, 11.166], [5.224, 6.417, 10.069], [3.931, 3.467, 7.253], [6.352, 2.299, 7.352], [4.395, 0.877, 6.442], [0.125, 0.099, 5.285], [2.744, 9.601, 5.492], [8.923, 9.66, 19.778], [1.078, 9.925, 10.839], [9.46, 7.758, 6.072], [8.226, 9.304, 11.23], [7.792, 2.586, 6.699], [8.871, 6.288, 5.852], [6.858, 3.277, 12.402], [8.384, 9.669, 16.204], [7.021, 5.444, 13.613], [8.246, 1.367, 5.709], [3.251, 8.047, 12.107], [8.867, 2.793, 7.91], [1.352, 2.626, 13.701], [2.251, 5.004, 8.783], [7.91, 5.144, 8.234], [1.002, 6.287, 12.509], [3.472, 9.816, 8.264], [0.046, 9.374, 9.724], [2.228, 2.389, 18.344], [8.633, 7.621, 18.049], [1.697, 9.583, 23.726], [4.696, 1.255, 13.338], [6.053, 9.511, 19.911], [5.904, 4.207, 17.899], [5.837, 6.047, 19.62], [6.939, 6.084, 23.729], [1.211, 6.314, 16.536], [8.96, 6.048, 15.275], [2.011, 7.832, 21.91], [9.755, 9.588, 23.677], [9.751, 6.092, 23.684], [8.523, 2.564, 20.044], [1.292, 0.59, 19.211], [5.792, 0.835, 23.298], [4.542, 4.342, 21.716], [8.384, 6.088, 22.207], [6.481, 0.72, 18.111], [4.761, 7.84, 19.568], [4.542, 0.835, 21.712], [7.267, 4.337, 21.914], [7.096, 6.026, 18.007], [7.266, 0.836, 21.913], [3.369, 6.152, 20.05], [4.498, 6.095, 23.675], [8.553, 6.08, 20.135], [3.016, 4.347, 18.206], [5.796, 4.336, 23.301], [4.917, 0.76, 19.609], [7.266, 7.836, 21.916], [4.629, 4.314, 19.537], [2.015, 0.835, 21.909], [9.794, 0.836, 21.723], [9.753, 2.586, 23.678], [6.94, 9.586, 23.729], [2.012, 4.339, 21.904], [3.13, 9.584, 22.193], [4.498, 9.587, 23.666], [9.942, 1.067, 19.542], [2.269, 9.591, 18.237], [0.549, 0.834, 23.304], [9.793, 4.339, 21.724], [5.791, 7.836, 23.302], [2.813, 0.138, 14.766], [0.55, 4.335, 23.305], [6.119, 7.957, 17.974], [0.547, 7.833, 23.308], [3.458, 9.557, 20.032], [1.696, 6.081, 23.728], [1.222, 8.116, 19.159], [1.696, 2.588, 23.721], [0.515, 2.922, 19.296], [3.416, 2.536, 20.074], [7.212, 2.665, 18.2], [3.132, 6.086, 22.196], [8.382, 9.586, 22.206], [4.499, 2.587, 23.666], [9.664, 4.362, 19.63], [6.94, 2.586, 23.725], [7.482, 2.353, 16.053], [3.605, 0.761, 18.046], [8.384, 2.586, 22.204], [9.872, 7.625, 19.595], [3.131, 2.588, 22.191], [3.447, 7.874, 17.948], [9.155, 1.504, 17.739], [9.794, 7.833, 21.723], [0.45, 5.813, 19.256], [2.138, 6.276, 18.247], [7.391, 9.403, 18.3], [4.541, 7.835, 21.714], [6.327, 9.831, 10.946], [10.553, 6.656, 15.335], [5.872, 2.581, 19.762], [2.399, 6.965, 12.983], [9.86, 3.348, 15.216], [7.284, 9.473, 14.75], [8.328, 6.913, 11.877], [6.063, 2.02, 14.673], [5.596, 9.953, 14.96], [10.321, 0.651, 15.218], [9.241, 1.948, 16.018], [3.213, 3.304, 11.914], [0.563, 9.615, 17.116], [1.7, 2.156, 16.505], [8.46, 4.394, 18.047], [1.564, 1.363, 14.988], [8.217, 10.437, 13.604], [7.337, 7.854, 14.151]]}, "run_times": ["melt and quench of 2 cells with the learned potential PET-MAD, 64 runs (162 atoms): 2,296 to 6,358 s each on 4 vCPUs (AMD EPYC, Intel Xeon).", "r²SCAN relaxation, 126 runs (162 atoms): 115 to 1,462 s each on 16 vCPUs (AMD EPYC, Intel Xeon).", "HSE06 single point, 4 runs (162 atoms): 617 to 666 s each on 16 vCPUs (AMD EPYC)."]}